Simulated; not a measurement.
{"film": "amorphous In–Ga–Zn oxide (In:Ga:Zn = 3:1:1)", "defect": "none", "method": "Plane-wave PAW DFT in VASP 6.6.1, with the potentials In_d, Ga_d_GW, Zn, O and H, at 450 eV, in a periodic amorphous cell of about 72 metal atoms, made self-consistent at the one k-point (¼, ¼, ¼). Each run begins with a rough one in PBEsol, which in a charged cell gives a BRMIX warning, as it starts from neutral atoms. Every run is a single point at a structure that r²SCAN relaxed in our DFT code, in a cell that a learned potential had quenched. r²SCAN and LAK are meta-GGAs, and HSE06 is a screened hybrid. A quadrupole coupling, as NMR sees it, is C_Q = eQV_zz/h, where V_zz is the largest principal value in size of the electric field gradient at the nucleus, with the atoms at rest and no spin. η is that tensor's asymmetry, from 0 to 1, and near 1 the sign of C_Q means little. Q is 2.85783 for ²H, −25.58 for ¹⁷O, 772 for ¹¹⁵In, 107 for ⁷¹Ga and 122 for ⁶⁷Zn, in mb (Pyykkö, Mol. Phys. 116, 1328, 2018), the last good to 8%. The cores are frozen, so their polarisation is left out. Semicore r²SCAN frees the s and p shells under the metals' d shells, with their _sv_GW potentials at 520 eV. In, Ga and Zn count as bonded to O within 2.65, 2.35 and 2.5 Å, and to H within 2.45, 2.2 and 2.25, and H to O within 1.3.", "film's_making": "The film is modelled by 8 cubic, periodic and stoichiometric cells of 168 atoms, with no surface and no hydrogen of their own. A learned potential cooled each from a melt, at 10 K/ps from 1,900 to 700 K, at no pressure. r²SCAN relaxed the cells to zero pressure, though a cube keeps a shear stress of about 1 GPa, and aged them: it put a vacancy (neutral, and +2) or a proton at each O, or a hydride beside each metal atom, relaxed, undid that and relaxed again, and kept any form that was over 0.04 eV lower with no O–O or metal–metal bond. A wider search can still find lower ones. A sputtered or ALD film isn't made so, and its structure may differ.", "known_errors": "Against PySCF's r²SCAN with all electrons in 11 small molecules, the gradients at In, Ga and Zn were on average 10 to 12% too small with the usual potentials, and 2 to 4% with semicore ones, which free the next s and p shells. With either they were about 4% too small at O, and 3% too large at H. In four cells of amorphous InGaZnO₄, semicore potentials raised In's by 10%, Ga's by 9% and Zn's by 4%. No value here is corrected for that. In five defects' cells with the usual potentials, a cutoff of 600 eV or four k-points moved an element's in r²SCAN by under 1% on average. No larger cell was tried, and no second code has repeated a film.", "lab_check": "Against seven measured couplings of Zn, Ga and O in crystalline oxides and hydroxides, r²SCAN's median miss was 20%, which misses our bar of 15%, LAK's 20% and HSE06's 18%. r²SCAN's were 20 to 26% too small at three Ga, 43% at the one Zn, and up to 17% too large at three O. With semicore potentials, which we tried afterwards, its median miss was 18%. We found none at In or H, or in a film.", "series": "Quadrupole couplings: perfect cells of amorphous In–Ga–Zn oxide (In:Ga:Zn = 3:1:1)", "cell": {"name": "cell 4", "atoms": "In42 Ga14 Zn14 O98", "side_Å": 13.01, "film's_density_g/cm³": 6.27}, "¹¹⁵In": {"columns": "the atom (and its neighbours), its shortest and longest bonds in Å, C_Q in MHz in r²SCAN, LAK, HSE06 and semicore r²SCAN, and η in r²SCAN", "rows": ["0 (5 O) 2.09 2.21 231 229 240 259 0.50", "1 (6 O) 2.08 2.31 200 199 210 222 0.32", "2 (6 O) 2.09 2.36 -258 -258 -271 -279 0.81", "3 (5 O) 2.06 2.34 200 198 210 202 0.73", "4 (5 O) 2.10 2.24 167 166 177 185 0.53", "5 (5 O) 2.06 2.17 132 131 137 142 0.42", "6 (5 O) 2.08 2.25 299 295 313 336 0.85", "7 (6 O) 2.08 2.32 180 178 189 201 0.72", "8 (6 O) 2.05 2.47 202 201 212 224 0.47", "9 (5 O) 2.06 2.21 211 209 224 246 0.59", "10 (5 O) 2.08 2.23 223 218 235 250 0.72", "11 (6 O) 2.09 2.31 190 187 200 202 0.94", "12 (6 O) 2.11 2.33 -183 -182 -193 -195 0.24", "13 (5 O) 2.03 2.30 -200 -197 -213 -216 0.45", "14 (6 O) 2.12 2.28 153 149 163 165 0.69", "15 (6 O) 2.11 2.23 170 168 180 182 0.80", "16 (6 O) 2.08 2.53 -270 -268 -284 -293 0.45", "17 (6 O) 2.11 2.37 165 162 174 176 0.38", "18 (5 O) 2.05 2.19 328 322 345 363 0.56", "19 (6 O) 2.11 2.39 251 248 262 258 0.67", "20 (6 O) 2.10 2.36 -203 -201 -214 -225 0.71", "21 (6 O) 2.06 2.28 220 218 231 242 0.89", "22 (5 O) 2.09 2.30 -163 -159 -172 -171 0.85", "23 (5 O) 2.08 2.36 -169 -168 -183 -188 0.67", "24 (6 O) 2.09 2.50 187 186 197 205 0.92", "25 (5 O) 2.09 2.36 124 122 131 143 0.62", "26 (6 O) 2.11 2.29 130 128 138 142 0.89", "27 (6 O) 2.08 2.35 186 185 195 208 0.96", "28 (5 O) 2.06 2.35 -286 -283 -306 -314 0.31", "29 (6 O) 2.11 2.34 -174 -173 -182 -191 0.94", "30 (5 O) 2.01 2.33 -351 -349 -375 -381 0.39", "31 (6 O) 2.10 2.34 -197 -195 -207 -209 0.60", "32 (5 O) 2.02 2.48 -261 -259 -274 -283 0.18", "33 (6 O) 2.10 2.51 184 182 194 203 0.50", "34 (5 O) 2.07 2.32 201 197 212 218 0.90", "35 (5 O) 2.05 2.29 242 239 257 264 0.84", "36 (6 O) 2.13 2.61 231 227 242 249 0.82", "37 (6 O) 2.12 2.40 206 204 216 209 0.57", "38 (5 O) 2.07 2.15 193 190 202 216 0.59", "39 (5 O) 2.06 2.38 157 156 165 162 0.77", "40 (5 O) 2.07 2.26 -146 -144 -156 -165 0.67", "41 (6 O) 2.06 2.57 283 279 297 309 0.60"], "mean_size_of_C_Q_MHz": {"all": {"r²SCAN": 207, "LAK": 205, "HSE06": 219, "semicore r²SCAN": 226}, "the 20 with 5 O": {"r²SCAN": 214, "LAK": 212, "HSE06": 226, "semicore r²SCAN": 235}, "the 22 with 6 O": {"r²SCAN": 201, "LAK": 199, "HSE06": 211, "semicore r²SCAN": 218}}}, "⁷¹Ga": {"columns": "the atom (and its neighbours), its shortest and longest bonds in Å, C_Q in MHz in r²SCAN, LAK, HSE06 and semicore r²SCAN, and η in r²SCAN", "rows": ["42 (5 O) 1.87 2.16 -13.8 -13.8 -14.5 -15.3 0.86", "43 (4 O) 1.84 2.00 24.4 24.8 25.2 26.6 0.19", "44 (4 O) 1.81 1.95 33.3 33.4 34.1 36.6 0.47", "45 (4 O) 1.85 1.89 27.6 27.7 28.4 29.9 0.57", "46 (4 O) 1.79 1.87 -17.8 -17.9 -18.9 -19.7 0.73", "47 (4 O) 1.80 1.89 -24.1 -24.2 -25.5 -26.6 0.86", "48 (4 O) 1.83 1.90 -13.0 -12.9 -13.5 -14.3 0.90", "49 (4 O) 1.79 1.90 17.5 17.6 18.3 18.8 0.68", "50 (4 O) 1.83 1.87 -14.7 -14.9 -15.5 -16.3 0.60", "51 (5 O) 1.88 2.00 -10.4 -10.4 -10.7 -11.4 0.78", "52 (4 O) 1.84 1.90 -15.0 -15.1 -15.4 -15.8 0.55", "53 (4 O) 1.78 2.12 37.1 37.2 38.4 40.0 0.63", "54 (4 O) 1.82 1.85 10.9 10.8 11.3 11.7 0.56", "55 (4 O) 1.79 1.90 19.1 19.3 20.0 21.0 0.58"], "mean_size_of_C_Q_MHz": {"all": {"r²SCAN": 19.9, "LAK": 20.0, "HSE06": 20.7, "semicore r²SCAN": 21.7}, "the 12 with 4 O": {"r²SCAN": 21.2, "LAK": 21.3, "HSE06": 22.0, "semicore r²SCAN": 23.1}}}, "⁶⁷Zn": {"columns": "the atom (and its neighbours), its shortest and longest bonds in Å, C_Q in MHz in r²SCAN, LAK, HSE06 and semicore r²SCAN, and η in r²SCAN", "rows": ["56 (5 O) 1.91 2.25 17.8 18.2 18.1 17.6 0.94", "57 (4 O) 1.96 2.04 20.6 21.1 21.0 21.7 0.44", "58 (4 O) 1.94 2.11 21.0 21.3 21.5 21.9 0.56", "59 (4 O) 1.99 2.08 10.7 11.1 11.1 11.5 0.50", "60 (5 O) 1.90 2.40 19.0 19.6 19.8 18.9 0.45", "61 (5 O) 1.92 2.21 -25.7 -26.2 -26.8 -25.8 0.52", "62 (4 O) 1.95 2.09 20.0 20.3 20.4 21.0 0.73", "63 (4 O) 1.95 2.15 26.8 27.3 27.3 28.3 0.55", "64 (4 O) 1.95 2.04 -14.3 -14.5 -14.8 -15.0 0.27", "65 (4 O) 1.90 2.14 26.0 26.7 26.6 26.5 0.64", "66 (4 O) 1.92 2.01 -18.1 -18.3 -19.0 -18.7 0.81", "67 (4 O) 1.91 2.11 17.4 17.7 17.6 18.5 0.98", "68 (4 O) 1.91 2.12 25.1 25.4 25.4 25.3 0.38", "69 (5 O) 2.01 2.10 8.6 8.9 8.8 8.4 0.23"], "mean_size_of_C_Q_MHz": {"all": {"r²SCAN": 19.4, "LAK": 19.8, "HSE06": 19.9, "semicore r²SCAN": 19.9}, "the 10 with 4 O": {"r²SCAN": 20.0, "LAK": 20.4, "HSE06": 20.5, "semicore r²SCAN": 20.8}, "the 4 with 5 O": {"r²SCAN": 17.8, "LAK": 18.2, "HSE06": 18.4, "semicore r²SCAN": 17.7}}}, "¹⁷O": {"columns": "the atom (and its neighbours), its shortest and longest bonds in Å, C_Q in MHz in r²SCAN, LAK, HSE06 and semicore r²SCAN, and η in r²SCAN", "rows": ["70 (In3Zn) 2.11 2.23 2.40 2.30 2.49 2.40 0.62", "71 (In2GaZn) 1.85 2.30 -3.16 -3.05 -3.24 -3.16 0.82", "72 (InGaZn2) 1.86 2.13 -1.67 -1.57 -1.79 -1.70 0.75", "73 (In2Ga) 1.82 2.09 5.26 4.81 5.51 5.27 0.65", "74 (In3) 2.06 2.21 3.75 3.50 3.96 3.74 0.93", "75 (In2Ga) 1.88 2.15 2.47 2.31 2.64 2.47 0.46", "76 (In2Ga) 1.83 2.15 4.82 4.47 5.04 4.83 0.79", "77 (Ga2Zn) 1.83 1.97 4.61 4.32 4.78 4.62 0.25", "78 (InGaZn) 1.79 2.11 5.62 5.22 5.82 5.61 0.15", "79 (In2Ga2) 1.86 2.31 -2.40 -2.29 -2.51 -2.42 0.87", "80 (In4) 2.16 2.37 2.52 2.46 2.58 2.51 0.72", "81 (In2Zn2) 1.94 2.36 -4.78 -4.57 -4.96 -4.73 0.50", "82 (In3) 2.07 2.25 4.86 4.53 5.15 4.86 0.61", "83 (In2Zn) 1.90 2.15 4.79 4.33 5.09 4.79 0.63", "84 (In3Ga) 1.88 2.38 -3.35 -3.19 -3.46 -3.35 0.70", "85 (In3Zn) 2.09 2.23 3.82 3.57 4.00 3.81 0.21", "86 (InGa2Zn) 1.89 2.21 -3.15 -3.04 -3.23 -3.16 0.21", "87 (In3Zn) 2.00 2.53 -2.15 -2.08 -2.22 -2.13 0.83", "88 (In2Ga) 1.87 2.16 3.55 3.24 3.79 3.55 0.91", "89 (In2Zn) 1.96 2.22 4.88 4.61 5.11 4.88 0.40", "90 (In2GaZn) 1.84 2.23 2.63 2.46 2.74 2.63 0.78", "91 (In2Ga2) 1.89 2.28 1.67 1.66 1.64 1.67 0.76", "92 (In2Zn2) 2.08 2.13 4.26 4.00 4.45 4.25 0.05", "93 (In3Ga) 1.86 2.57 2.94 2.76 3.11 2.95 0.37", "94 (Ga2Zn) 1.85 1.95 4.18 3.84 4.40 4.19 0.41", "95 (In3Zn) 2.10 2.40 3.42 3.29 3.61 3.42 0.80", "96 (In4) 2.14 2.21 2.20 2.14 2.24 2.19 0.61", "97 (In2Zn2) 1.96 2.18 1.93 1.79 2.01 1.92 0.81", "98 (InGa2) 1.85 2.10 6.18 5.78 6.40 6.19 0.19", "99 (In3Ga) 1.83 2.33 -2.93 -2.82 -3.04 -2.93 0.62", "100 (In2Ga) 1.90 2.32 -3.67 -3.52 -3.76 -3.67 0.79", "101 (In3) 2.09 2.14 5.66 5.27 5.93 5.66 0.49", "102 (In3Zn) 2.04 2.28 2.62 2.45 2.68 2.59 0.65", "103 (InGaZn) 1.80 2.17 4.79 4.50 4.95 4.78 0.61", "104 (In2Ga) 1.78 2.12 5.41 4.97 5.67 5.41 0.57", "105 (In2Ga2) 1.84 2.51 3.13 3.00 3.21 3.13 0.85", "106 (In4) 2.16 2.50 2.45 2.37 2.53 2.45 0.05", "107 (In3) 2.02 2.09 4.08 3.70 4.39 4.07 0.21", "108 (In2Zn2) 1.99 2.19 2.12 1.94 2.27 2.14 0.68", "109 (In2Zn) 1.91 2.11 4.17 3.86 4.39 4.16 0.72", "110 (In3Ga) 1.90 2.24 -1.87 -1.75 -1.90 -1.87 0.84", "111 (In3Zn) 1.98 2.27 1.77 1.69 1.79 1.75 0.79", "112 (In2Ga) 1.82 2.23 3.09 2.88 3.23 3.11 0.93", "113 (In3Ga) 1.99 2.24 -1.35 -1.19 -1.49 -1.34 0.67", "114 (In2Zn) 1.92 2.10 4.40 3.98 4.68 4.40 0.43", "115 (In3Ga) 1.90 2.36 -2.10 -2.05 -2.10 -2.10 0.69", "116 (In2Ga2) 1.89 2.47 3.61 3.38 3.76 3.62 0.25", "117 (GaZn2) 1.79 1.94 4.88 4.51 5.04 4.88 0.93", "118 (In2Zn) 1.95 2.12 5.05 4.70 5.29 5.04 0.60", "119 (In4) 2.06 2.20 1.29 1.22 1.37 1.28 0.83", "120 (In3Ga) 1.87 2.34 2.61 2.46 2.71 2.60 0.69", "121 (In2Ga) 1.84 2.16 4.79 4.44 5.00 4.80 0.61", "122 (In2Ga) 1.88 2.15 3.32 3.13 3.49 3.30 0.62", "123 (In2Ga) 1.88 2.22 3.08 2.88 3.15 3.08 0.27", "124 (In3) 2.03 2.15 5.39 4.99 5.63 5.37 0.54", "125 (InZn3) 1.98 2.17 2.26 2.14 2.32 2.26 0.35", "126 (In2GaZn) 1.89 2.29 2.44 2.29 2.56 2.45 0.56", "127 (In4) 2.15 2.23 1.98 1.83 2.06 1.97 0.44", "128 (In2Zn2) 2.06 2.17 3.40 3.14 3.62 3.37 0.64", "129 (In3Ga) 1.87 2.35 -2.99 -2.79 -3.10 -2.99 0.64", "130 (GaZn2) 1.79 1.94 4.50 4.20 4.66 4.50 0.79", "131 (In3Zn) 2.01 2.15 -1.30 -1.31 -1.34 -1.29 0.83", "132 (InGaZn) 1.87 2.10 4.22 3.94 4.42 4.22 0.25", "133 (In4) 2.09 2.48 -2.79 -2.59 -2.94 -2.77 0.31", "134 (In3) 2.09 2.21 1.62 1.52 -1.72 1.63 0.99", "135 (In2Ga) 1.83 2.17 3.57 3.27 3.81 3.58 0.36", "136 (In3Zn) 2.07 2.15 2.87 2.68 3.02 2.86 0.78", "137 (In4) 2.11 2.18 -2.29 -2.29 -2.32 -2.28 0.48", "138 (In2Zn2) 2.01 2.25 3.95 3.67 4.14 3.93 0.70", "139 (Zn4) 1.96 2.05 -0.81 -0.74 -0.84 -0.81 0.46", "140 (In2Ga) 1.84 2.17 -2.64 -2.45 2.82 -2.65 0.97", "141 (In3) 2.01 2.15 5.70 5.36 5.92 5.69 0.57", "142 (In2Ga) 1.82 2.13 5.16 4.87 5.36 5.16 0.31", "143 (In3) 2.06 2.08 5.33 4.85 5.64 5.33 0.52", "144 (InZn3) 1.96 2.14 3.46 3.23 3.59 3.45 0.24", "145 (In4) 2.16 2.29 1.91 1.78 1.99 1.92 0.26", "146 (In3Zn) 2.02 2.61 3.14 2.95 3.32 3.15 0.13", "147 (In2Ga) 1.82 2.21 -2.85 -2.72 -2.95 -2.85 0.99", "148 (In2Ga) 1.88 2.16 -3.85 -3.61 -3.98 -3.85 0.82", "149 (In4) 2.09 2.40 2.57 2.41 2.67 2.57 0.78", "150 (In2Zn2) 1.92 2.18 2.58 2.38 2.73 2.58 0.39", "151 (In3Zn) 1.99 2.27 -3.20 -3.10 -3.27 -3.17 0.33", "152 (In4) 2.13 2.39 1.17 1.08 1.21 1.16 0.41", "153 (In2Zn) 1.95 2.07 4.61 4.22 4.91 4.61 0.22", "154 (InGa2) 1.84 2.06 6.07 5.66 6.30 6.07 0.44", "155 (In4) 2.09 2.36 2.79 2.62 2.95 2.80 0.83", "156 (In2Ga) 1.83 2.19 5.52 5.14 5.77 5.52 0.69", "157 (In2Zn2) 2.00 2.21 2.42 2.30 2.51 2.40 0.39", "158 (In3Ga) 1.95 2.25 2.53 2.40 2.66 2.52 0.48", "159 (In2Ga) 1.90 2.10 4.38 4.01 4.61 4.38 0.46", "160 (In3Ga) 2.00 2.34 -1.07 -1.08 -1.07 -1.08 0.94", "161 (In3Ga) 1.98 2.18 1.74 1.68 1.79 1.73 0.50", "162 (In3Zn) 2.11 2.24 -2.96 -2.80 -3.10 -2.94 0.54", "163 (InGa2Zn) 1.87 2.32 -2.04 -1.96 -2.10 -2.05 0.85", "164 (In4) 2.13 2.30 2.08 1.91 2.25 2.07 0.77", "165 (In3Zn) 2.08 2.31 2.69 2.45 2.92 2.70 0.20", "166 (In3) 2.12 2.14 4.63 4.30 4.91 4.63 0.72", "167 (In2Ga) 1.81 2.17 3.88 3.61 4.00 3.90 0.90"], "mean_size_of_C_Q_MHz": {"all": {"r²SCAN": 3.34, "LAK": 3.12, "HSE06": 3.49, "semicore r²SCAN": 3.33}, "the 42 with 3 metals": {"r²SCAN": 4.41, "LAK": 4.1, "HSE06": 4.62, "semicore r²SCAN": 4.41}, "the 56 with 4 metals": {"r²SCAN": 2.53, "LAK": 2.39, "HSE06": 2.63, "semicore r²SCAN": 2.53}}}, "run_times": ["r²SCAN ground state, with core levels and field gradients, in VASP (168 atoms): 842 s on 16 vCPUs (AMD EPYC).", "LAK ground state, with core levels and field gradients, in VASP (168 atoms): 495 s on 16 vCPUs (Intel Xeon).", "HSE06 ground state, with core levels and field gradients, in VASP (168 atoms): 3,677 s on 16 vCPUs (AMD EPYC).", "semicore r²SCAN ground state, with core levels and field gradients, in VASP (168 atoms): 3,609 s on 16 vCPUs (AMD EPYC)."]}